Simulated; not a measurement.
{"material": "amorphous Al₇₈Ta₁₄Zr₈ oxide", "nominal_atomic_percent": {"Al": 29.1, "O": 62.69, "Ta": 5.22, "Zr": 2.99}, "how_its_cells_were_made": "The learned potential PET-MAD-S 1.6 cooled 6 melts of about 99 atoms (starting temperature 3000 to 3500 K) at 65 to 78 K/ps, with its pressure corrected to DFT's, to 45% of their starting temperature, and then to 300 K in a few ps. VASP, in r²SCAN+rVV10 without spin, then relaxed each glass's atoms and volume at 0 K. Springs kept the hot anions from pairing. So fast a quench leaves more disorder than a real glass has, and the composition may really crystallise or unmix.", "cells": 6, "density": {"method": "The volume that VASP's r²SCAN+rVV10 gave after the learned potential's quench.", "known_error": "It was 4% from the measured density (root mean square) in 45 oxide glasses and dense films.", "g_per_cm3": 4.43}, "thermal_conductivity": {"method": "Calculated by the harmonic theory of Allen and Feldman, in r²SCAN+rVV10 without spin, by our plane-wave PAW DFT code. That relaxed each cell's atoms again at its volume, to 0.003 eV/Å, and found its force constants by perturbation theory, at 500 eV and Γ. They were interpolated to 4×4×4 wavevectors, with the long-ranged forces of the Born charges. A mode's diffusivity sums its couplings to the others by the heat flux, and we gave that sum's delta function a Gaussian's standard deviation of 1.4 to 1.5 meV, which is four spacings of the lower half of the modes. The modes have Bose–Einstein statistics, and the structure is frozen at every temperature. Anharmonicity, the long free paths of sound waves, any electrons' heat and a film's interfaces are left out.", "known_error": "It usually reads low, and it failed its check on films. For about 55 bulk oxide glasses at room temperature, it gave a median 0.8 of the measured value, and 0.65 to 1.1 for eight in ten. About a quarter of those were measured as diffusivities, which we multiplied by our own heat capacities. For 19 oxide and nitride films the median was 0.8 too, but that range was 0.5 to 1.6, and it predicted the changes between one laboratory's films no better than assuming none. In–Zn and In–Ga–Zn oxides read 0.45 to 0.75, and no oxide of Hf or Zr could be checked. Other temperatures are nearly unchecked, and the cold values can be much lower still, as Si₃N₄'s was at 100 K.", "numerical_tests": "In tests on three to fourteen oxide cells each, other k-points, a higher cutoff or HSE06 moved the value at 300 K by under 2%. Twice the atoms moved Al₂O₃'s by 2%, and SiO₂'s by −1 ± 8%. VASP's force constants, with our own sum, agreed within 3% in two cells.", "at_300_k_w_per_m_k": 1.16, "its_standard_error_over_the_cells": 0.01, "by_cell_at_300_k_w_per_m_k": {"1": 1.19, "2": 1.21, "3": 1.13, "4": 1.15, "5": 1.13, "6": 1.13}, "thermal_diffusivity_at_300_k_mm2_per_s": 0.472, "by_temperature_w_per_m_k": {"100 K": 0.449, "150 K": 0.703, "200 K": 0.901, "250 K": 1.05, "300 K": 1.16, "400 K": 1.3, "500 K": 1.38, "600 K": 1.43}}, "minimum_thermal_conductivity": {"method": "Cahill and Pohl's formula, for comparison, with the speeds of sound from Voigt's averages of VASP's r²SCAN+rVV10 elastic constants. For those a learned potential proposed how the ions follow a strain.", "known_error": "For about 75 oxides and nitrides, the value at 300 K was a median 1.0 times the measured one, and 0.7 to 1.6 for eight in ten. Such cells' Young's moduli average about a fifth under the measured ones, so the speeds are probably a tenth low.", "longitudinal_and_transverse_speeds_km_per_s": [6.59, 3.56], "at_300_k_w_per_m_k": 1.2, "at_high_temperature_w_per_m_k": 1.5}, "thermodynamics": {"method": "Our harmonic sums over the same r²SCAN+rVV10 modes of our DFT code, at constant volume.", "known_error": "They weren't checked against measurements. They leave out anharmonicity, expansion, the glass transition and the configurational entropy.", "heat_capacity_j_per_g_k": {"100 K": 0.176, "150 K": 0.297, "200 K": 0.402, "250 K": 0.487, "300 K": 0.554, "400 K": 0.646, "500 K": 0.701, "600 K": 0.735}, "vibrational_entropy_at_300_k_j_per_k_and_mole_of_atoms": 14.7, "zero_point_energy_mev_per_atom": 85.9}, "vibrations": {"method": "Our sums over the same harmonic r²SCAN+rVV10 modes and Allen–Feldman diffusivities of our DFT code, with the cells pooled. A participation ratio is 1 where all atoms share a mode's energy equally.", "known_error": "They weren't checked against measurements. In four cells of various glasses, VASP's wavenumbers agreed within about 5 cm⁻¹ (root mean square). So small a cell describes the lowest band poorly, and overstates a localised mode's participation ratio.", "columns": ["per cent of the modes", "their mean diffusivity in mm²/s", "per cent of the conductivity at 300 K", "their mean participation ratio at Γ", "per cent of the infrared intensity at Γ, by the Born charges of every cell"], "by_wavenumber_per_cm": {"0 to 100": [4.1, 0.793, 10.1, 0.16, 0.6], "100 to 200": [11.9, 0.552, 20.0, 0.36, 2.7], "200 to 300": [14.9, 0.537, 22.5, 0.47, 7.1], "300 to 400": [14.5, 0.493, 18.0, 0.47, 11.9], "400 to 500": [12.8, 0.43, 12.0, 0.44, 13.9], "500 to 600": [11.5, 0.355, 7.5, 0.39, 17.0], "600 to 700": [10.2, 0.294, 4.5, 0.35, 18.3], "700 to 800": [8.9, 0.273, 2.9, 0.27, 16.2], "800 to 900": [7.1, 0.27, 1.8, 0.21, 8.3], "900 to 1000": [3.6, 0.196, 0.5, 0.11, 3.2], "1000 to 1100": [0.4, 0.104, 0.0, 0.04, 0.7], "1100 to 1200": [0.1, 0.026, 0.0, 0.02, 0.1]}}, "dielectric_response": {"method": "Perturbation theory in r²SCAN+rVV10 by our DFT code, on a shifted 2×2×2 mesh, with the ions' part from the harmonic modes at Γ. One soft mode can dominate that part in a cell, so these are medians over every cell.", "known_error": "These weren't themselves checked against measurements. In 356 oxide cells both constants were a median 2% above those of a method in VASP, whose static constant erred by about 25% against measured oxides. That one was 1.6 to 1.8 times too high for five of nine films with much La or Zr, and only 0.4 to 0.6 of the four highest measured constants, those of Nb₂O₅, SrTa₂O₆, LaLuO₃ and a bismuth borate.", "electronic_dielectric_constant": 3.25, "static_dielectric_constant": 11.1, "mean_born_charges_e": {"Al": 2.9, "O": -2.02, "Ta": 5.29, "Zr": 4.74}}, "run_times": ["r²SCAN+rVV10 relaxation, perturbation theory with a field and Allen–Feldman sums in our DFT code, 6 runs (99 to 100 atoms): 244 to 429 s each on 16 vCPUs (AMD EPYC)."]}